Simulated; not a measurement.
{"formula": "RbBr", "space_group": "Pm-3m", "property": "electronic permittivity and Born charges", "method": {"name": "HSE06 perturbation theory, with the ions held, on the structure from r²SCAN+rVV10", "program": "dft", "known_error": "In our tests of HSE06 on 19 crystals without moments, the electronic permittivity was typically 2% from the measured one, and at worst 35% too low."}, "notes": ["The indices and the reflectance, at normal incidence, hold well below the gap and above the vibrations, and the polarisability is by Clausius and Mossotti's relation.", "The structure's stability wasn't tested in HSE06.", "The remaining notes are on the crystal's structure and ground state.", "The gap of a halide in r²SCAN+rVV10 is typically 25 to 35% too narrow, by our tests."], "values": {"electronic_permittivity": 2.78, "refractive_index": 1.67, "principal_refractive_indices": [1.668, 1.668, 1.668], "birefringence": 0.0, "reflectance_below_the_gap": 0.063, "electronic_polarisability_Å3_per_formula_unit": 6.02, "electronic_permittivity_tensor": [[2.78, 0, 0], [0, 2.78, 0], [0, 0, 2.78]], "born_charges_e": [{"site": "Rb", "mean": 1.23}, {"site": "Br", "mean": -1.23}]}, "measured": ["Measured on RbBr (Fm-3m): electronic permittivity 2.34 (square of refractive index).", "Measured on RbBr (Fm-3m): electronic permittivity 2.34.", "Measured on RbBr (rock-salt, Fm-3m): electronic permittivity 2.33 (square of optical refractive index).", "Measured on RbBr (Fm-3m): refractive index 1.553 (single crystal, at 589 nm, 298 K).", "Measured on RbBr (Fm-3m): refractive index 1.553 (powder, at 589 nm, grain immersion in white light)."], "structure": {"cell": {"a": 4.076}, "sites": [["Rb", "1a", 0, 0, 0], ["Br", "1b", 0.5, 0.5, 0.5]], "relaxed_in": "r²SCAN+rVV10", "starting_structure": "a calculated one from the Materials Project"}, "ground_state": {"method": "r²SCAN+rVV10", "program": "dft", "energy_above_hull_meV_per_atom": 0, "magnetic_order": "none"}, "run_times": {"this_property": ["HSE06 single point (2 atoms, 32 k-points): 6 s on 16 vCPUs (Intel Xeon).", "HSE06 DFPT permittivity and Born charges with their ground state (2 atoms, 32 k-points, 32-point k-mesh for the field's response in a reduced basis, 384-point k-mesh for the sum of the electric susceptibility, 3×3×3 k-mesh for the exact exchange in that response): 19 s on 16 vCPUs (AMD EPYC).", "Together these used 6.7 vCPU-minutes."]}}